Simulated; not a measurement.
{"formula": "La2Ni5Si3", "space_group": "Ibam", "property": "electric field gradients and quadrupole couplings", "method": {"name": "r²SCAN", "program": "our DFT code", "known_error": "In our tests on 74 crystals, 83 quadrupole couplings of various elements lay typically 10% from the measured ones, and within 25% four times in five, though small ones can be far off."}, "notes": ["The gradients are for atoms at rest. Vzz is the tensor's principal value of largest size. A coupling is the size of eQVzz/h, for the isotope's tabulated quadrupole moment Q (Stone, IAEA, INDC(NDS)-0833, 2021). A site's number counts its element's sites in the structure's order."], "caution": "Some of these results are doubtful; see the notes after them.", "structure": {"cell": {"a": 9.436, "b": 11.784, "c": 5.742}, "sites": [["La", "8j", 0.2456, 0.3693, 0], ["Ni", "4a", 0, 0, 0.25], ["Ni", "8g", 0, 0.2307, 0.25], ["Ni", "8j", 0.1182, 0.621, 0], ["Si", "4b", 0.5, 0, 0.25], ["Si", "8j", 0.1272, 0.1155, 0]], "relaxed_in": "r²SCAN", "starting_structure": "a calculated one from the Alexandria database"}, "values": {"sites": {"La": {"Vzz_1e21_V_per_m2": -4.27, "asymmetry": 0.15, "Vzz_axis": "at 78° to its shortest bond (to Ni)", "isotope": "139La", "quadrupole_coupling_size_MHz": 21.2, "highest_NQR_line_MHz": 4.54}, "Ni1": {"Vzz_1e21_V_per_m2": -1.58, "asymmetry": 0.34, "isotope": "61Ni", "quadrupole_coupling_size_MHz": 6.18, "highest_NQR_line_MHz": 3.15}, "Ni2": {"Vzz_1e21_V_per_m2": 2.48, "asymmetry": 0.35, "isotope": "61Ni", "quadrupole_coupling_size_MHz": 9.72, "highest_NQR_line_MHz": 4.96}, "Ni3": {"Vzz_1e21_V_per_m2": -1.95, "asymmetry": 0.26, "isotope": "61Ni", "quadrupole_coupling_size_MHz": 7.64, "highest_NQR_line_MHz": 3.86}, "Si1": {"Vzz_1e21_V_per_m2": -1.6, "asymmetry": 0.91}, "Si2": {"Vzz_1e21_V_per_m2": 0.48, "asymmetry": 0.45}}}, "ground_state": {"method": "r²SCAN", "program": "our DFT code", "energy_above_hull_meV_per_atom": 79, "magnetic_order": "none"}, "notes_on_the_results": {"notes": ["Among the atoms of La, Vzz lies along 2 different directions.", "The gradient at Ni1, Ni2 and Ni3 is less sure than the known error says. In our repeats of gradients over 0.3 × 10²¹ V/m² that passed our other checks, our DFT code's and VASP's sizes differed by over a quarter at 17 of 48 sites of Ni and 12 of 44 of Ir, against 4% of all others.", "At Ni1, Ni2, Ni3, Si1 and Si2, a coarser mesh of k-points may change the gradient by up to a quarter, or by 0.04 × 10²¹ V/m² where it is small.", "Where the asymmetry is near 1, Vzz's sign and axis say little."]}, "run_times": {"this_property": ["Our DFT code, r²SCAN single point with electric field gradients, 2 runs (20 atoms): 27 s (576 k-points) and 35 s (288 k-points) on 16 vCPUs."]}}